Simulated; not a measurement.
{"formula": "C15H9BrMnN3O3", "space_group": "P-1", "property": "relaxed structure and formation energy", "method": {"name": "r²SCAN+rVV10", "program": "dft", "known_error": "On molecular and organic crystals with hydrogen in our tests, none with a Hubbard U, it put 14 formation energies 0.1 eV per atom below their measured enthalpies, and made volumes 5% too small, on average. Its competing phases and elements may have used any of our builds. Put on one zero, their energies agreed within 0.13 meV per atom in nine of ten, but about one magnetic run in fifty ended in another state."}, "notes": ["The hull is built from a list of measured and predicted phases of these elements, in the same method. Most of those were relaxed by a learned potential and then loosely by DFT, which in a few left the potential's cell as it was.", "In our tests the cohesive energies of 22 transition metals missed by 0.4 eV per atom on average, and a compound carries its elements' errors in proportion.", "The formation energy leaves out zero-point energy, which matters with so much hydrogen, and in our tests those of compounds rich in N–H bonds lay 0.06 to 0.19 eV per atom below their measured enthalpies.", "The cohesive energy is relative to free atoms, and not to free molecules.", "An organic compound can lie far above the hull and still keep, since its bonds change only over high barriers.", "The groups are judged by their atoms' distances, and leave out bonds to metals.", "A label such as C1 counts that element's sites, in the structure's order.", "Our list of phases has no other structure of this formula, so none was compared.", "In a crystal of molecules, the gap in r²SCAN+rVV10 was typically 35 to 45% narrower than by G₀W₀ in our tests."], "values": {"formation_energy_eV_per_atom": -0.226, "energy_above_hull_meV_per_atom": 251, "cohesive_energy_eV_per_atom": 5.37, "band_gap_eV": 2.19, "gap_is_direct": false, "least_direct_gap_eV": 2.24, "density_g_per_cm3": 1.9, "volume_Å3_per_atom": 11.32, "magnetic_order": "none", "covalent_groups_of_non_metals_per_formula_unit": {"CO": 3, "C12H9N3": 1}, "dimensions_of_bonding": 0, "is_polar": false, "nearest_neighbours_Å": {"N–H": 1.03, "C–H": 1.08, "C–O": 1.15, "C–N": 1.33, "Mn–C": 1.78, "H–Br": 2.27}, "neighbours": {"Mn": "3 C at 1.78 Å, 2 N at 2.03 and 2.07 Å and 1 Br at 2.56 Å [MnC₃N₂Br octahedron, uneven bonds, angles 79 to 98°]", "C1, C2 and C15": "1 O at 1.15 Å and 1 Mn at 1.78 Å (O–C–Mn 176 to 178°)", "C3, C4, C5, C7, C12, C13 and C14": "1 H at 1.08 to 1.09 Å and 2 C at 1.38 to 1.41 Å (C–C–C 117 to 122°)", "C6, C8 and C11": "1 N at 1.35 to 1.38 Å and 2 C at 1.39 to 1.44 Å", "C9": "1 H at 1.08 Å, 1 N at 1.34 Å and 1 C at 1.39 Å (N–C–C 123°)", "C10": "2 N at 1.33 and 1.35 Å and 1 C at 1.44 Å", "O1, O2 and O3": "1 C at 1.15 Å", "N1 and N2": "2 C at 1.33 to 1.38 Å (106 to 118° apart) and 1 Mn at 2.03 to 2.07 Å", "N3": "1 H at 1.03 Å and 2 C at 1.35 and 1.38 Å (C–N–C 107°)", "H1, H2, H3, H4, H5, H7, H8 and H9": "1 C at 1.08 to 1.09 Å", "H6": "1 N at 1.03 Å, facing 1 Br at 2.27 Å (N–H···Br 171°)", "Br": "1 H at 2.27 Å (bonded to another atom) and 1 Mn at 2.56 Å"}, "lowest_mixture_of_other_formulas": [{"formula": "C", "share_of_atoms": 0.443}, {"formula": "NH4CH2O2N", "space_group": "Ibam", "share_of_atoms": 0.286, "formation_energy_eV_per_atom": -0.731, "structure_is_from": "the Materials Project"}, {"formula": "NH4Br", "space_group": "P-43m", "share_of_atoms": 0.188, "formation_energy_eV_per_atom": -0.6, "structure_is_from": "the Materials Project"}, {"formula": "Mn3O4", "space_group": "I4_1/amd", "share_of_atoms": 0.073, "formation_energy_eV_per_atom": -2.125}, {"formula": "N2", "space_group": "P4_2/mnm", "share_of_atoms": 0.01, "formation_energy_eV_per_atom": -0.047, "structure_is_from": "the Materials Project"}], "energy_above_that_mixture_meV_per_atom": 251}, "structure": {"cell": {"a": 6.659, "b": 10.506, "c": 11.646, "alpha": 92.96, "beta": 108.37, "gamma": 108.12}, "sites": [["Mn", "2i", 0.2666, 0.2614, 0.3056], ["C", "2i", 0.2364, 0.2545, 0.4518], ["C", "2i", 0.2551, 0.4282, 0.3152], ["C", "2i", 0.2143, 0.4794, 0.9074], ["C", "2i", 0.2265, 0.4372, 0.0194], ["C", "2i", 0.2276, 0.3996, 0.8112], ["C", "2i", 0.2518, 0.3114, 0.0337], ["C", "2i", 0.2515, 0.2741, 0.8236], ["C", "2i", 0.2616, 0.2316, 0.9355], ["C", "2i", 0.2772, 0.9815, 0.3637], ["C", "2i", 0.2734, 0.122, 0.0913], ["C", "2i", 0.2804, 0.0229, 0.1716], ["C", "2i", 0.2941, 0.8551, 0.3418], ["C", "2i", 0.2947, 0.8967, 0.1422], ["C", "2i", 0.3038, 0.8122, 0.2294], ["C", "2i", 0.4346, 0.6678, 0.6273], ["O", "2i", 0.2126, 0.2512, 0.5456], ["O", "2i", 0.2546, 0.5377, 0.3279], ["O", "2i", 0.2424, 0.6173, 0.58], ["N", "2i", 0.2627, 0.2401, 0.1302], ["N", "2i", 0.2721, 0.0657, 0.2811], ["N", "2i", 0.2752, 0.1126, 0.9755], ["H", "2i", 0.1948, 0.5768, 0.893], ["H", "2i", 0.2157, 0.499, 0.0929], ["H", "2i", 0.2139, 0.4357, 0.7246], ["H", "2i", 0.2662, 1.0171, 0.4497], ["H", "2i", 0.2554, 0.2107, 0.7488], ["H", "2i", 0.2573, 0.0265, 0.921], ["H", "2i", 0.2936, 0.79, 0.4109], ["H", "2i", 0.2967, 0.8661, 0.0522], ["H", "2i", 0.3148, 0.7134, 0.2101], ["Br", "2i", 0.1642, 0.8373, 0.7851]], "relaxed_in": "r²SCAN+rVV10", "before_relaxation": {"source": "a measured one from the Crystallography Open Database", "space_group": "P-1", "cell": {"a": 6.842, "b": 10.687, "c": 11.699, "alpha": 91.78, "beta": 105.87, "gamma": 108.24}, "sites": [["Mn", "2i", 0.2387, 0.2475, 0.3012], ["C", "2i", 0.2053, 0.237, 0.4475], ["C", "2i", 0.2204, 0.4118, 0.3108], ["C", "2i", 0.222, 0.4756, 0.9117], ["C", "2i", 0.2268, 0.4316, 0.0218], ["C", "2i", 0.2356, 0.3994, 0.817], ["C", "2i", 0.2464, 0.306, 0.0338], ["C", "2i", 0.2544, 0.2765, 0.8273], ["C", "2i", 0.2589, 0.2314, 0.9368], ["C", "2i", 0.2632, 0.9714, 0.3605], ["C", "2i", 0.2647, 0.1192, 0.0912], ["C", "2i", 0.2702, 0.0184, 0.172], ["C", "2i", 0.2832, 0.8488, 0.3384], ["C", "2i", 0.2873, 0.8972, 0.1424], ["C", "2i", 0.2943, 0.8106, 0.2276], ["C", "2i", 0.4722, 0.6798, 0.6347], ["O", "2i", 0.1842, 0.2327, 0.5404], ["O", "2i", 0.2144, 0.5166, 0.3233], ["O", "2i", 0.2944, 0.6295, 0.5913], ["N", "2i", 0.252, 0.2333, 0.13], ["N", "2i", 0.2573, 0.057, 0.2789], ["N", "2i", 0.2697, 0.1125, 0.9768], ["H", "2i", 0.2092, 0.5587, 0.9003], ["H", "2i", 0.2176, 0.4828, 0.0846], ["H", "2i", 0.2317, 0.4334, 0.7445], ["H", "2i", 0.2534, 0.9958, 0.4352], ["H", "2i", 0.2638, 0.226, 0.7641], ["H", "2i", 0.2781, 0.0468, 0.9364], ["H", "2i", 0.289, 0.7929, 0.3977], ["H", "2i", 0.294, 0.8741, 0.0666], ["H", "2i", 0.3063, 0.7282, 0.2105], ["Br", "2i", 0.1709, 0.8505, 0.785]]}}, "measured": ["Measured at an unlisted temperature: a = 6.842 Å, b = 10.687 Å, c = 11.699 Å, α = 91.78°, β = 105.87° and γ = 108.24° (Hu et al., RSC Advances, 2019; COD 7233003). The relaxed volume is 6.5% smaller. In the measured cell, the relaxed fractional coordinates put the farthest atom 0.32 Å from its measured place. One C atom's nearest O in the measured crystal lies at 1.12 Å, and in the relaxed one those two lie 1.15 Å apart. Either the calculation or the measurement may be at fault, since published coordinates are often much less sure than the cell."], "notes_on_the_results": {"notes": ["DFT reaches this structure both by itself and after a learned potential has taken the relaxation's first steps. No distortion of lower symmetry was looked for, except any that an order of spins or orbitals brings, so the crystal may be unstable against one.", "Its volume ends 7% smaller than in the measured structure from which it began. The calculation leaves out thermal and zero-point expansion.", "The strongest bonds, judged by their lengths, form separate MnC₁₅O₃N₃H₉Br groups, and the shortest contact between those is H–Br at 2.27 Å. Between atoms other than H it is O–O at 3.04 Å.", "The formation energy is relative to antiferromagnetic δ-Mn (lower in r²SCAN+rVV10 than its usual form), graphite, O₂ molecules, N₂ molecules, H₂ molecules and solid Br₂.", "No moments survive from a start with parallel spins.", "The band gap is indirect, from the zone-boundary point k = (0, 0.5, 0) to the zone-boundary point k = (0, 0, 0.5). The least direct gap lies at a point near k = (0.03, 0.37, −0.35). Here k is in the reciprocal axes of the conventional cell."]}, "run_times": {"relaxation_and_ground_state": ["The learned potential PET-OMat, first guess at the structure, which DFT may not use (64 atoms): 43 s on 4 vCPUs (Intel Xeon).", "r²SCAN+rVV10 single point, 2 runs (64 atoms, spin-polarised): 17 s (16 k-points) and 41 s (12 k-points) on 16 vCPUs.", "r²SCAN+rVV10 relaxation, 4 runs (64 atoms): from 23 s (18 k-points, 2 steps) to 98 s (12 k-points, 15 steps) on 16 vCPUs (Intel Xeon), summing to 3.8 min.", "r²SCAN+rVV10 single point with band energies, 3 runs (64 atoms, 18 k-points): from 33 s (bands at 15 k-points) to 53 s (bands at 87 k-points) on 16 vCPUs (Intel Xeon), summing to 2.0 min.", "Together these used 1.9 vCPU-hours."]}}